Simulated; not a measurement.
{"series": "A molecule breaks one of a surface atom's bonds (the etchant: HF; the surface: Si(111), with one H on each top Si atom; the site: 1; the bond: to *Si (a back bond); the atom's end groups: I₃; the atom's bonds to the solid: 1; the added atom: Si)", "what_changes": "the proton's relay", "about": "These values are gathered from the members' own records, and the series may have further members that aren't given here. A pair of members is compared in the methods that have both. The methods disagree on it if two put it in opposite orders, each by more than any stated margin, and it's otherwise too close to tell if one is within that margin. Signs are counted likewise. A percentage is null where the mean size is within the margin. Agreement between methods doesn't show that they're right.", "quantities": [{"quantity": "the adsorption energy, in eV", "methods_and_checks": ["Plane-wave PAW DFT on slabs in VASP 6.6.1, with no zero-point terms. A learned potential proposed the structures, r²SCAN+rVV10 converged them, and any other method is a single point on those. Where 17 saddles from the same search were set against experiments, mostly for small molecules on silicon and metals, r²SCAN+rVV10's energy from the gas was off by 0.38 eV on average (70% of their mean size), and too low in 16. Against seven measured activation energies of eliminations from silanes, halodisilanes and germanes in the gas, r²SCAN+rVV10 with zero-point terms was off by 0.18 eV on average (8%), and missed our mark on the changes between like reactions (0.28 eV off, or about 100% of their mean size). On those molecules ωB97M-V (7%) and CCSD(T) (5%) met our marks. The highest step of one atom's removal didn't predict the measured activation energies of eight whole etches of Si and SiO₂, and missed our mark. Three of those, all by halogens or their atoms, had a stage for which no path to a stable product was found, and the other five were off by 0.8 eV on average (about 80%). These checks, and any counts of repeated searches, are from calculations in our DFT code, another code. The quickest 26 of 28 steps that were searched afresh in both codes had the same sort of outcome, though in one a search found only a part of the path. Their r²SCAN+rVV10 barriers and other energies differed by a mean 0.018 eV (under 2%), and by at most 0.05 eV but for two reaction energies (0.13 and 0.28 eV), whose searches probably found different products. The other 2 weren't compared. RPBE has no dispersion term, so can put a state that dispersion binds, as it does a large adsorbed molecule, far too high. The methods' agreement is therefore also counted without it. A value “on a cluster” is a hybrid's on the slab, corrected to the named method on a cluster that is cut from it, and so isn't independent of that hybrid's."], "members": [{"member": "H₂O", "note": "Its own record lists a doubt.", "r²SCAN+rVV10": -0.84, "HSE06-D3(BJ)": -0.78, "rev-vdW-DF2": -0.78, "RPBE": -0.28, "ωB97M-V on a cluster": -0.72}, {"member": "none", "note": "Its own record lists a doubt.", "r²SCAN+rVV10": -0.24, "HSE06-D3(BJ)": -0.2, "rev-vdW-DF2": -0.22, "RPBE": -0.05, "ωB97M-V on a cluster": -0.18}], "agreement": {"margin": 0.03, "all methods but RPBE and ωB97M-V on a cluster": {"on_each_member's_sign": {"agree": 2, "disagree": 0}, "on_each_pair's_order": {"agree": 1, "disagree": 0}}, "all methods": {"on_each_member's_sign": {"agree": 2, "disagree": 0}, "on_each_pair's_order": {"agree": 1, "disagree": 0}}, "HSE06-D3(BJ) against r²SCAN+rVV10": {"on_each_member's_sign": {"agree": 2, "disagree": 0}, "on_each_pair's_order": {"agree": 1, "disagree": 0}, "mean_difference": 0.05, "mean_absolute_difference_as_percent_of_the_mean_size": 9.3, "mean_absolute_difference_in_changes_between_members_as_percent_of_their_mean_size": 3.3}, "rev-vdW-DF2 against r²SCAN+rVV10": {"on_each_member's_sign": {"agree": 2, "disagree": 0}, "on_each_pair's_order": {"agree": 1, "disagree": 0}, "mean_difference": 0.04, "mean_absolute_difference_as_percent_of_the_mean_size": 7.4, "mean_absolute_difference_in_changes_between_members_as_percent_of_their_mean_size": 6.7}, "RPBE against r²SCAN+rVV10": {"on_each_member's_sign": {"agree": 2, "disagree": 0}, "on_each_pair's_order": {"agree": 1, "disagree": 0}, "mean_difference": 0.375, "mean_absolute_difference_as_percent_of_the_mean_size": 69.4, "mean_absolute_difference_in_changes_between_members_as_percent_of_their_mean_size": 61.7}, "ωB97M-V on a cluster against r²SCAN+rVV10": {"on_each_member's_sign": {"agree": 2, "disagree": 0}, "on_each_pair's_order": {"agree": 1, "disagree": 0}, "mean_difference": 0.09, "mean_absolute_difference_as_percent_of_the_mean_size": 16.7, "mean_absolute_difference_in_changes_between_members_as_percent_of_their_mean_size": 10.0}}}, {"quantity": "the reaction energy, in eV", "methods_and_checks": ["Plane-wave PAW DFT on slabs in VASP 6.6.1, with no zero-point terms. A learned potential proposed the structures, r²SCAN+rVV10 converged them, and any other method is a single point on those. Where 17 saddles from the same search were set against experiments, mostly for small molecules on silicon and metals, r²SCAN+rVV10's energy from the gas was off by 0.38 eV on average (70% of their mean size), and too low in 16. Against seven measured activation energies of eliminations from silanes, halodisilanes and germanes in the gas, r²SCAN+rVV10 with zero-point terms was off by 0.18 eV on average (8%), and missed our mark on the changes between like reactions (0.28 eV off, or about 100% of their mean size). On those molecules ωB97M-V (7%) and CCSD(T) (5%) met our marks. The highest step of one atom's removal didn't predict the measured activation energies of eight whole etches of Si and SiO₂, and missed our mark. Three of those, all by halogens or their atoms, had a stage for which no path to a stable product was found, and the other five were off by 0.8 eV on average (about 80%). These checks, and any counts of repeated searches, are from calculations in our DFT code, another code. The quickest 26 of 28 steps that were searched afresh in both codes had the same sort of outcome, though in one a search found only a part of the path. Their r²SCAN+rVV10 barriers and other energies differed by a mean 0.018 eV (under 2%), and by at most 0.05 eV but for two reaction energies (0.13 and 0.28 eV), whose searches probably found different products. The other 2 weren't compared. RPBE has no dispersion term, so can put a state that dispersion binds, as it does a large adsorbed molecule, far too high. The methods' agreement is therefore also counted without it. A value “on a cluster” is a hybrid's on the slab, corrected to the named method on a cluster that is cut from it, and so isn't independent of that hybrid's. A relay comes back unchanged, so it can't change this energy. Any differences here only show which forms of the surface and the product each case's search found."], "members": [{"member": "H₂O", "note": "Its own record lists a doubt.", "r²SCAN+rVV10": -0.92, "HSE06-D3(BJ)": -0.29, "rev-vdW-DF2": -0.65, "RPBE": -1.58, "ωB97M-V on a cluster": -0.64}, {"member": "none", "note": "Its own record lists a doubt.", "r²SCAN+rVV10": -0.92, "HSE06-D3(BJ)": -0.29, "rev-vdW-DF2": -0.65, "RPBE": -1.58, "ωB97M-V on a cluster": -0.64}], "agreement": {"margin": 0.03, "all methods but RPBE and ωB97M-V on a cluster": {"on_each_member's_sign": {"agree": 2, "disagree": 0}, "on_each_pair's_order": {"agree": 0, "disagree": 0, "too_close_to_tell": 1}}, "all methods": {"on_each_member's_sign": {"agree": 2, "disagree": 0}, "on_each_pair's_order": {"agree": 0, "disagree": 0, "too_close_to_tell": 1}}, "HSE06-D3(BJ) against r²SCAN+rVV10": {"on_each_member's_sign": {"agree": 2, "disagree": 0}, "on_each_pair's_order": {"agree": 0, "disagree": 0, "too_close_to_tell": 1}, "mean_difference": 0.63, "mean_absolute_difference_as_percent_of_the_mean_size": 68.5, "mean_absolute_difference_in_changes_between_members_as_percent_of_their_mean_size": null}, "rev-vdW-DF2 against r²SCAN+rVV10": {"on_each_member's_sign": {"agree": 2, "disagree": 0}, "on_each_pair's_order": {"agree": 0, "disagree": 0, "too_close_to_tell": 1}, "mean_difference": 0.27, "mean_absolute_difference_as_percent_of_the_mean_size": 29.3, "mean_absolute_difference_in_changes_between_members_as_percent_of_their_mean_size": null}, "RPBE against r²SCAN+rVV10": {"on_each_member's_sign": {"agree": 2, "disagree": 0}, "on_each_pair's_order": {"agree": 0, "disagree": 0, "too_close_to_tell": 1}, "mean_difference": -0.66, "mean_absolute_difference_as_percent_of_the_mean_size": 71.7, "mean_absolute_difference_in_changes_between_members_as_percent_of_their_mean_size": null}, "ωB97M-V on a cluster against r²SCAN+rVV10": {"on_each_member's_sign": {"agree": 2, "disagree": 0}, "on_each_pair's_order": {"agree": 0, "disagree": 0, "too_close_to_tell": 1}, "mean_difference": 0.28, "mean_absolute_difference_as_percent_of_the_mean_size": 30.4, "mean_absolute_difference_in_changes_between_members_as_percent_of_their_mean_size": null}}}]}